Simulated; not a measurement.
{"series": "Rh adatoms on faces of Ta", "what_changes": "the face", "about": "These values are gathered from the members' own records, and the series may have further members that aren't given here. A pair of members is compared in the methods that have both. The methods disagree on it if two put it in opposite orders, each by more than any stated margin, and it's otherwise too close to tell if one is within that margin. Signs are counted likewise. A percentage is null where the mean size is within the margin. Agreement between methods doesn't show that they're right.", "quantities": [{"quantity": "barrier for hopping, in the easiest direction, in eV", "methods_and_checks": ["Plane-wave PAW in the DFT code. Sites and paths were searched on a learned potential that was corrected to each member's first method, and were converged in every semilocal one, while any hybrid's values are single points. A barrier for hopping is the highest saddle on the lowest route that was found from the adatom's lowest site to a copy of it, less that site's energy. On flat faces, mostly of metals, r²SCAN+rVV10's barriers have a median error of 26% against 87 measurements, which misses our mark of 20%."], "members": [{"member": "Ta(100)", "r²SCAN+rVV10": 1.921, "PBEsol": 1.861, "RPBE": 1.85}, {"member": "Ta(110)", "r²SCAN+rVV10": 0.626, "PBEsol": 0.628, "RPBE": 0.592}], "agreement": {"margin": 0.02, "all methods": {"on_each_member's_sign": {"agree": 2, "disagree": 0}, "on_each_pair's_order": {"agree": 1, "disagree": 0}}, "PBEsol against r²SCAN+rVV10": {"on_each_member's_sign": {"agree": 2, "disagree": 0}, "on_each_pair's_order": {"agree": 1, "disagree": 0}, "mean_difference": -0.029, "mean_absolute_difference_as_percent_of_the_mean_size": 2.4, "mean_absolute_difference_in_changes_between_members_as_percent_of_their_mean_size": 4.8}, "RPBE against r²SCAN+rVV10": {"on_each_member's_sign": {"agree": 2, "disagree": 0}, "on_each_pair's_order": {"agree": 1, "disagree": 0}, "mean_difference": -0.0525, "mean_absolute_difference_as_percent_of_the_mean_size": 4.1, "mean_absolute_difference_in_changes_between_members_as_percent_of_their_mean_size": 2.9}}}, {"quantity": "adsorption energy, in eV", "methods_and_checks": ["Plane-wave PAW in the DFT code. Sites and paths were searched on a learned potential that was corrected to each member's first method, and were converged in every semilocal one, while any hybrid's values are single points. An adsorption energy is from the clean slab and the free atom, and is negative where the atom binds. Against 26 measured adsorption energies of metal atoms, nearly all on metals, r²SCAN+rVV10's median error is 26% (0.53 eV; always guessing the measured median gives 15%), and it binds too strongly in 21. That misses our mark of 10%."], "members": [{"member": "Ta(100)", "r²SCAN+rVV10": -7.33, "PBEsol": -8.11, "RPBE": -6.658}, {"member": "Ta(110)", "r²SCAN+rVV10": -6.775, "PBEsol": -7.444, "RPBE": -6.173}], "agreement": {"margin": 0.02, "all methods": {"on_each_member's_sign": {"agree": 2, "disagree": 0}, "on_each_pair's_order": {"agree": 1, "disagree": 0}}, "PBEsol against r²SCAN+rVV10": {"on_each_member's_sign": {"agree": 2, "disagree": 0}, "on_each_pair's_order": {"agree": 1, "disagree": 0}, "mean_difference": -0.724, "mean_absolute_difference_as_percent_of_the_mean_size": 10.3, "mean_absolute_difference_in_changes_between_members_as_percent_of_their_mean_size": 20.0}, "RPBE against r²SCAN+rVV10": {"on_each_member's_sign": {"agree": 2, "disagree": 0}, "on_each_pair's_order": {"agree": 1, "disagree": 0}, "mean_difference": 0.637, "mean_absolute_difference_as_percent_of_the_mean_size": 9.0, "mean_absolute_difference_in_changes_between_members_as_percent_of_their_mean_size": 12.6}}}]}